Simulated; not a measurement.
{"formula": "PbVO3Cl", "space_group": "Pnma", "property": "surface energy and band edges", "of": {"face": "(0 0 1)", "termination": "O, with PbO2 at 0.86 Å beneath it as cut"}, "method": {"name": "r²SCAN+rVV10 on a slab, with HSE06 for the band edges that are marked so", "program": "dft", "known_error": "In our tests on ten faces, ionisation energies were on average 0.4 eV off in HSE06 and 0.8 in r²SCAN, and up to 1.1 and 1.7 too low (MgO), and seven faces' affinities 0.3 and 0.4 eV off on average, and up to 0.9 and 1.2; the surface energy is untested."}, "notes": ["The band edges are the crystal's own, and leave out the face's states in the gap.", "Layers, chains or molecules can stay where the learned potential left them, with forces under the limit, so the outer atoms' moves are unsure.", "The slab is bare and stoichiometric. A learned potential (PET-OMat) chose its cut and starting positions, from which r²SCAN+rVV10 relaxed it, with its middle held. A reconstruction may have been missed.", "The remaining notes are on the crystal's structure and ground state.", "In our tests on thirteen oxides of pentavalent V, the gap in r²SCAN was from 13% narrower than the measured one to 30% wider, and more often wider."], "structure": {"cell": {"a": 10.026, "b": 5.247, "c": 7.093}, "sites": [["Pb", "4c", 0.1743, 0.25, 0.1051], ["V", "4c", 0.0287, 0.25, 0.5684], ["O", "4c", 0.1404, 0.25, 0.7313], ["O", "8d", 0.0894, 0.0061, 0.3875], ["Cl", "4c", 0.3951, 0.25, 0.4461]], "relaxed_in": "r²SCAN+rVV10", "starting_structure": "a measured one from the Crystallography Open Database", "slab": {"atoms": 72, "thickness_A": 21.3, "surface_cell": {"a": 5.25, "b": 10.03, "gamma": 90.0}}}, "values": {"surface_energy_J_per_m2": 0.4, "ionisation_energy_eV": 7.7, "electron_affinity_eV": 5.41, "ionisation_energy_hse06_eV": 8.07, "electron_affinity_hse06_eV": 4.9, "gap_at_face_eV": 2.17, "filled_surface_states_above_valence_top_eV": 0.12, "tensile_surface_stress_averaged_over_directions_N_per_m": 0.4, "outer_atoms_move_out_from_slab_middle_A": {"O": 0.04}}, "ground_state": {"method": "r²SCAN+rVV10", "program": "dft", "energy_above_hull_meV_per_atom": 0, "magnetic_order": "none"}, "notes_on_the_results": {"notes": ["The cut breaks 11.4 Pb–O (2.53 to 2.67 Å) bonds per nm², besides 3.8 Pb–Cl (3.28 Å) contacts, for the two new faces together.", "The values leave out spin–orbit coupling, which takes the crystal's gap from 2.29 to 2.26 eV, and can move both band edges."]}, "run_times": {"this_property": ["The learned potential PET-OMat, first guess at the structure, which DFT may not use (24 atoms): 10 s on 4 vCPUs (AMD EPYC).", "The learned potential PET-OMat, screening and relaxations of candidate slabs, 3 runs (at most 128 atoms): from 3.7 min (1 face) to 17 min (13 faces) on 16 vCPUs (AMD EPYC), summing to 27 min.", "r²SCAN+rVV10 relaxation in a fixed cell, 6 runs (cell with vacuum): from 33 s (72 atoms, 12 k-points, 4 steps) to 61 s (72 atoms, 8 k-points, 6 steps) on 16 vCPUs (AMD EPYC), summing to 4.1 min.", "r²SCAN+rVV10 single point, 8 runs (cell with vacuum): from 11 s (48 atoms, 3 k-points) to 36 s (48 atoms, 8 k-points) on 16 vCPUs, summing to 3.0 min.", "r²SCAN+rVV10 single point, 4 runs: from 15 s (24 atoms, 36 k-points) to 37 s (48 atoms, 6 k-points, cell with vacuum) on 4 vCPUs, summing to 93 s.", "r²SCAN+rVV10 single point with band energies, 3 runs (72 atoms, cell with vacuum): from 49 s to 69 s (both of those: 8 k-points, bands at 18 k-points) on 16 vCPUs (AMD EPYC), summing to 2.9 min.", "r²SCAN+rVV10 single point with band energies, 2 runs (24 atoms, bands at 1 k-point): 12 s (16 k-points) and 21 s (32 k-points) on 4 vCPUs.", "HSE06 single point with band energies (24 atoms, 32 k-points, bands at 1 k-point): 42 s on 16 vCPUs (AMD EPYC).", "HSE06 single point, 3 runs (48 atoms, cell with vacuum): from 51 s (3 k-points) to 77 s (6 k-points) on 16 vCPUs (AMD EPYC), summing to 3.2 min.", "Together these used 11 vCPU-hours.", "These runs were for 3 cuts of its faces together."]}}